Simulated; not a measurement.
{"formula": "FrMgVF6", "space_group": "Imma", "property": "a calculation that gave no result", "of": {"calculation": "magnetocrystalline anisotropy", "settings": {"functional": "r2SCAN", "self-consistent": false}}, "method": {"name": "magnetocrystalline anisotropy, for the crystal as relaxed in r²SCAN+U (U = 1 eV on V)", "program": "dft"}, "notes": ["The remaining notes are on the crystal's structure and ground state.", "Nearly all the compounds of Fr from which the hull is built are copies of like elements' compounds, so a missing competing phase is likelier than usual.", "In our tests on five chlorides and bromides, the gap in r²SCAN with a U was up to 1.5 eV too narrow. We have tested no fluoride, whose gap may be several eV too narrow.", "r²SCAN+U can choose the wrong magnetic order, or give one to a crystal that really has none."], "structure": {"cell": {"a": 7.281, "b": 7.449, "c": 10.361}, "sites": [["Fr", "4e", 0, 0.25, 0.6175], ["Mg", "4c", 0.25, 0.25, 0.25], ["V", "4a", 0, 0, 0], ["F", "4e", 0, 0.25, 0.3155], ["F", "4e", 0, 0.25, 0.9304], ["F", "16j", 0.1876, 0.0577, 0.1225]], "relaxed_in": "r²SCAN+U (U = 1 eV on V)", "starting_structure": "a guess, made by putting other elements into another crystal's structure, with its cell estimated from like compounds, by learned potentials and a fit to DFT's volumes"}, "ground_state": {"method": "r²SCAN+U", "program": "dft", "energy_above_hull_meV_per_atom": 0, "magnetic_order": "antiferromagnetic"}, "notes_on_the_results": {"notes": ["The anisotropy is not settled, since the spins' response to spin–orbit coupling comes out unstable in second variation. Self-consistent runs, which don't need that response, weren't made. An unstable response may be the method's fault, or the calculated collinear order may be no minimum."]}, "run_times": {"this_calculation": ["r²SCAN single point with force-theorem magnetic anisotropy, stopped by an error, 3 runs (18 atoms, 45 k-points, spin-polarised): 24 to 74 s each on 16 vCPUs, summing to 2.3 min.", "r²SCAN single point (18 atoms, 45 k-points, spin-polarised): 89 s on 4 vCPUs (Intel Xeon).", "pymatgen, Ewald sums of magnetic dipoles: 2 s on 4 vCPUs (AMD EPYC).", "Together these used 43 vCPU-minutes."]}}